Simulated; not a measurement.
{"formula": "Y2MoSiO8", "space_group": "I-4", "property": "Seebeck coefficient against doping and temperature", "of": {"carriers": "holes"}, "method": {"name": "Boltzmann equation at a constant relaxation time, on HSE06's bands with spin–orbit coupling, as our own script fitted them to its levels and r²SCAN's", "program": "The DFT code and BoltzTraP2 26.3.1", "known_error": "In our only tests with gaps over 1 eV in r²SCAN, on three oxides and TiCoSb, whose gaps reach 2.2 eV, it fell short of all 14 measured coefficients, typically by a third."}, "notes": ["BoltzTraP2 interpolated the bands from 179 k-points that symmetry leaves distinct, and misses further points near the edges by about 1 meV.", "Each mass is that of one parabolic band with as many holes and the same conductivity or Seebeck coefficient.", "The values without an axis are for grains of all orientations side by side.", "While one sign of carrier conducts, the coefficient depends on how the relaxation time changes with energy, and not on its length. The second set of values has scattering in proportion to the density of states, which in doped crystals missed measurements by more, nearly always falling short, and sometimes had the wrong sign.", "Doping only moves the Fermi level in the static crystal's bands, which is crude at 10²¹ per cm³. Phonon drag and polarons are left out, and whether the crystal can be so doped or so heated isn't calculated.", "The remaining notes are on the crystal's structure and ground state.", "The gap in r²SCAN is typically 20 to 30% too narrow, by our tests."], "caution": "Some of these results are doubtful; see the notes after them.", "values": {"net_doping_per_cm3": [1e+18, 1e+19, 1e+20, 1e+21], "seebeck_coefficient_microvolt_per_K": {"300 K": [819, 620, 422, 225], "600 K": [865, 666, 468, 268], "900 K": [889, 690, 492, 293]}, "seebeck_coefficient_with_scattering_by_density_of_states_microvolt_per_K": {"300 K": [779, 581, 384, 201], "600 K": [873, 674, 476, 281], "900 K": [905, 707, 509, 311]}, "seebeck_coefficient_by_axis_microvolt_per_K": {"a": {"300 K": [819, 621, 423, 227], "600 K": [869, 671, 472, 274], "900 K": [892, 693, 495, 296]}, "c": {"300 K": [818, 620, 421, 222], "600 K": [855, 657, 458, 258], "900 K": [883, 684, 486, 287]}}, "conductivity_over_relaxation_time_1e18_per_ohm_m_s": {"300 K": [0.0043, 0.043, 0.43, 4.1], "600 K": [0.0031, 0.031, 0.31, 3.0], "900 K": [0.0025, 0.025, 0.25, 2.4]}, "conductivity_over_relaxation_time_by_axis_1e18_per_ohm_m_s": {"a": {"300 K": [0.0042, 0.041, 0.41, 3.9], "600 K": [0.003, 0.03, 0.3, 2.9], "900 K": [0.0025, 0.025, 0.25, 2.5]}, "c": {"300 K": [0.0046, 0.046, 0.46, 4.4], "600 K": [0.0032, 0.031, 0.31, 3.0], "900 K": [0.0025, 0.025, 0.25, 2.4]}}, "fermi_level_below_the_valence_band_top_eV": {"300 K": [-0.19, -0.13, -0.07, 0.0], "600 K": [-0.43, -0.31, -0.19, -0.07], "900 K": [-0.68, -0.5, -0.32, -0.14]}, "conductivity_mass_in_electron_masses": {"300 K": [6.5, 6.5, 6.6, 6.9], "600 K": [9.2, 9.2, 9.2, 9.5], "900 K": [11, 11, 11, 12]}, "seebeck_mass_in_electron_masses": {"300 K": [12, 12, 12, 12], "600 K": [8.8, 8.9, 8.8, 8.5], "900 K": [7.1, 7.1, 7.1, 6.9]}, "highest_power_factor_over_relaxation_time_1e10_W_per_m_K2_s": {"300 K": 21, "600 K": 21, "900 K": 21}, "doping_at_that_power_factor_per_cm3": {"300 K": 1e+21, "600 K": 1e+21, "900 K": 1e+21}, "seebeck_coefficient_at_that_power_factor_microvolt_per_K": {"300 K": 225, "600 K": 268, "900 K": 293}, "gap_of_these_bands_eV": 3.71}, "structure": {"cell": {"a": 5.032, "c": 11.001}, "sites": [["Y", "2a", 0, 0, 0], ["Y", "2c", 0, 0.5, 0.25], ["Mo", "2b", 0, 0, 0.5], ["Si", "2d", 0, 0.5, 0.75], ["O", "8g", 0.1493, 0.2674, 0.4195], ["O", "8g", 0.1564, 0.7283, 0.8323]], "relaxed_in": "r²SCAN", "starting_structure": "a guess, made by putting other elements into another crystal's structure, and relaxing or resizing it with learned potentials"}, "ground_state": {"method": "r²SCAN", "program": "dft", "energy_above_hull_meV_per_atom": 0, "magnetic_order": "none"}, "notes_on_the_results": {"notes": ["The holes are so heavy that they may hop rather than move in bands, which the calculation assumes.", "The bands are r²SCAN's, corrected by a fit to HSE06's own levels at 48 k-points. Near the edges the fit misses a point that is left out of it by about 1 meV, on average.", "The bands have a gap of 3.71 eV, against a gap of 2.65 eV in r²SCAN with spin–orbit coupling.", "Within 0.3 eV of their top, the valence bands have maxima at a point near k = (0.15, 0.36, 0.99) (4 valleys, in one spin–orbit branch), at the zone-boundary point k = (0.5, 0, 0.5) (2 valleys, in one spin–orbit branch, 0.01 eV lower), at Γ (one valley, shared by 2 bands, 0.05 eV lower) and at the zone-boundary point k = (0.5, 0.5, 0) (2 valleys, 0.21 eV lower). Here k is in the reciprocal axes of the conventional cell. Valleys with a barrier of under 15 meV between them count as one. Where the coupling parts the spins, a valley that is named for a point may lie beside it.", "The highest power factor is sought among the dopings of 10¹⁷ to 10²¹ per cm³ that give the coefficient the carriers' own sign, and leave the Fermi level within 0.5 eV of the gap. At 300, 600 and 900 K it is still rising at one of those limits."]}, "run_times": {"this_property": ["r²SCAN+SOC single point with band energies, 4 runs (12 atoms, 75 k-points): from 9 s (bands at 8 k-points) to 31 s (bands at 144 k-points) on 16 vCPUs (Intel Xeon), summing to 85 s.", "Gaussian-process model of a hybrid's correction to the bands, 3 runs: 1 to 2 s each on 4 vCPUs (AMD EPYC), summing to 5 s.", "HSE06+SOC single point with band energies, 2 runs (12 atoms, 32 k-points, light settings): 2.0 min (bands at 18 k-points) and 2.6 min (bands at 22 k-points) on 16 vCPUs (Intel Xeon).", "BoltzTraP2, band interpolation and Boltzmann transport (12 atoms, 16 bands, 179 irreducible k-points): 5 s on 4 vCPUs (AMD EPYC).", "BoltzTraP2, band interpolation and search for valleys (12 atoms, 16 bands, 179 irreducible k-points): 2 s on 4 vCPUs (AMD EPYC).", "Together these used 97 vCPU-minutes."]}}